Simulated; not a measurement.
{"formula": "YMo6S8", "space_group": "R-3", "property": "Bader charges", "method": {"name": "r²SCAN, with Bader's analysis of the density", "program": "our DFT code", "known_error": "In our tests on over 100 crystals, our DFT code's and VASP's mean charges of an element differed by 0.01 e in the median, and by about 0.3 e at most, in perchlorates, where our DFT code's match a calculation with all the electrons."}, "notes": ["A Bader charge is not an oxidation state: in a salt it's usually smaller, and in an alloy it also counts how the atoms share the space.", "Our own script averages the atoms' charges, and gives any maximum of the density on a bond between two like atoms of a non-metal or metalloid to those atoms.", "Electrons between the atoms, as in an electride, count as an atom's unless the density has a maximum there."], "structure": {"cell": {"a": 9.142, "c": 11.314}, "sites": [["Y", "3a", 0, 0, 0], ["Mo", "18f", 0.0177, 0.1753, 0.4023], ["S", "6c", 0, 0, 0.2382], ["S", "18f", 0.0013, 0.622, 0.7488]], "relaxed_in": "r²SCAN", "starting_structure": "a calculated one from the Materials Project"}, "values": {"mean_charges_e": {"Y": 2.07, "Mo": 0.98, "S": -1.0}, "mean_basin_volumes_Å3": {"Y": 15.4, "Mo": 13.2, "S": 22.3}}, "ground_state": {"method": "r²SCAN", "program": "our DFT code", "energy_above_hull_meV_per_atom": 0, "magnetic_order": "none"}, "notes_on_the_results": {"notes": ["The remaining notes are on the crystal's structure and ground state.", "The ground state's Fermi level lies about 0.2 eV below a gap of about 1.1 eV, with 1 hole between them for every 15 atoms."]}, "run_times": {"this_property": ["Our DFT code, r²SCAN single point with Bader charges (15 atoms, 432 k-points): 17 s on 16 vCPUs (AMD EPYC)."]}}